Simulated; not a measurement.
{"formula": "Na2CoSe2", "space_group": "Ibam", "property": "electronic permittivity and Born charges", "method": {"name": "HSE06 perturbation theory, with the ions held, on the structure from r²SCAN, in its magnetic order", "program": "dft", "known_error": "In our tests of HSE06 on 15 magnetic insulators, beside four in which it gave no value or didn't finish, the electronic permittivity was typically 6% from the measured one, and no crystal's mean error was much over 10%, except in two compounds of Eu, whose values were 20 and 51% too high."}, "notes": ["The indices and the reflectance, at normal incidence, hold well below the gap and above the vibrations, and the polarisability is by Clausius and Mossotti's relation. A single permittivity is a mean over directions, and the single index and the reflectance follow from the mean electronic permittivity. The principal indices are listed lowest first, and the birefringence is their spread.", "Tensors have x along a and y in the plane of a and b, and a Born tensor is that of the atom at its site's listed position, with a row for each direction of the field.", "The structure's stability wasn't tested in HSE06.", "The remaining notes are on the crystal's structure and ground state.", "r²SCAN can choose the wrong magnetic order, or give one to a crystal that really has none."], "caution": "Some of these results are doubtful; see the notes after them.", "values": {"electronic_permittivity": 4.78, "refractive_index": 2.19, "principal_refractive_indices": [2.081, 2.113, 2.356], "birefringence": 0.275, "reflectance_below_the_gap": 0.139, "electronic_polarisability_Å3_per_formula_unit": 15.3, "electronic_permittivity_tensor": [[4.46, 0, 0], [0, 4.33, 0], [0, 0, 5.55]], "born_charges_e": [{"site": "Na", "mean": 1.2, "tensor": [[1.26, 0.25, 0], [0.04, 1.2, 0], [0, 0, 1.14]]}, {"site": "Co", "mean": 1.44, "tensor": [[1.13, 0, 0], [0, 1.03, 0], [0, 0, 2.17]]}, {"site": "Se", "mean": -1.92, "tensor": [[-1.82, -0.56, 0], [-0.56, -1.71, 0], [0, 0, -2.22]]}]}, "structure": {"cell": {"a": 6.499, "b": 11.786, "c": 5.984}, "sites": [["Na", "8j", 0.1632, 0.3591, 0], ["Co", "4a", 0, 0, 0.25], ["Se", "8j", 0.2097, 0.1127, 0]], "relaxed_in": "r²SCAN", "starting_structure": "a calculated one from the Materials Project"}, "ground_state": {"method": "r²SCAN", "program": "dft", "energy_above_hull_meV_per_atom": 0, "magnetic_order": "antiferromagnetic"}, "notes_on_the_results": {"notes": ["Where the gap without exact exchange is narrow or closed, as it is here, HSE06's electronic permittivity can be far off.", "The remaining notes are on the crystal's structure and ground state.", "Without a U, the gap in r²SCAN of a compound with moments on an open d shell can be several times too narrow."]}, "run_times": {"this_property": ["HSE06 single point (10 atoms, 32 k-points, spin-polarised): 41 s on 16 vCPUs (AMD EPYC).", "HSE06 DFPT permittivity and Born charges with their ground state (10 atoms, 32 k-points, further k-points of its own for the field's response, spin-polarised): 3.9 min on 32 vCPUs (AMD EPYC).", "Together these used 2.3 vCPU-hours."]}}